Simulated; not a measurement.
{"formula": "Sr3Ag2Sn2", "space_group": "Pbcm", "property": "relaxed structure and formation energy", "method": {"name": "r²SCAN", "program": "dft", "known_error": "On alloys and other crystals with few anions or none in our tests, it missed measured formation enthalpies by 0.05 eV per atom and volumes by 1.5% on average. Its competing phases and elements may have used any of our builds. Put on one zero, their energies agreed within 0.13 meV per atom in nine of ten, but about one magnetic run in fifty ended in another state."}, "notes": ["A learned potential took the relaxation's first steps, and DFT finished it. No distortion of lower symmetry was looked for, except any that an order of spins or orbitals brings, so the crystal may be unstable against one.", "The values with spin–orbit coupling rest on a further run, with no atom moved. All the others leave it out.", "The hull is built from a list of measured and predicted phases of these elements, in the same method. Most of those were relaxed by a learned potential and then loosely by DFT, which in a few left the potential's cell as it was.", "In our tests the cohesive energies of 22 transition metals missed by 0.4 eV per atom on average, and a compound carries its elements' errors in proportion.", "A label such as Sr1 counts that element's sites, in the structure's order.", "The formation energy is relative to fcc Sr (ferromagnetic in r²SCAN, unlike the real metal; the moments lower that metal by about 8 meV per Sr atom), fcc Ag and grey Sn.", "Our list of phases has no other structure of this formula, so none was compared.", "r²SCAN puts grey tin, the reference for Sn, about 0.1 eV per atom too far below white tin, the metal (against the real difference in Mehl et al., arXiv:2010.07168). So a metal's formation energy can be about 0.1 eV too high for each Sn atom, as our fit to measured intermetallics also finds, with a wide scatter. That changes its energy above the hull only where elemental Sn is a competing phase."], "caution": "Some of these results are doubtful; see the notes after them.", "structure": {"cell": {"a": 6.177, "b": 9.069, "c": 14.947}, "sites": [["Sr", "4d", 0.1554, 0.2472, 0.25], ["Sr", "8e", 0.3647, 0.6085, 0.1041], ["Ag", "8e", 0.1133, 0.5394, 0.5884], ["Sn", "4c", 0.1687, 0.25, 0], ["Sn", "4d", 0.3378, 0.897, 0.25]], "relaxed_in": "r²SCAN", "before_relaxation": {"source": "a calculated one from the Alexandria database", "space_group": "Pbcm", "cell": {"a": 6.238, "b": 9.08, "c": 15.03}, "sites": [["Sr", "4d", 0.1523, 0.2454, 0.25], ["Sr", "8e", 0.365, 0.6065, 0.1041], ["Ag", "8e", 0.115, 0.542, 0.589], ["Sn", "4c", 0.1712, 0.25, 0], ["Sn", "4d", 0.3424, 0.8942, 0.25]]}}, "values": {"formation_energy_eV_per_atom": -0.581, "energy_above_hull_meV_per_atom": 6, "cohesive_energy_eV_per_atom": 3.1, "band_gap_eV": 0.0, "states_at_fermi_level_per_eV_per_atom": 0.05, "unenhanced_sommerfeld_coefficient_mJ_per_K2_per_mol_of_atoms": 0.11, "density_g_per_cm3": 5.68, "volume_Å3_per_atom": 29.91, "magnetic_order": "none", "formation_energy_with_spin_orbit_eV_per_atom": -0.581, "band_gap_with_spin_orbit_eV": 0.0, "states_at_fermi_level_with_spin_orbit_per_eV_per_atom": 0.05, "dimensions_of_bonding": 3, "is_polar": false, "nearest_neighbours_Å": {"Ag–Sn": 2.84, "Sr–Ag": 3.25, "Sr–Sn": 3.34}, "neighbours": {"Sr1": "5 Sn at 3.34 to 3.74 Å, 4 Ag (2 at 3.51 and 2 at 3.56 Å) and 6 Sr (2 at 3.89, 2 at 4.08 and 2 at 4.14 Å)", "Sr2": "4 Ag at 3.25 to 3.56 Å, 5 Sn at 3.41 to 3.86 Å and 5 Sr at 3.89 to 4.14 Å", "Ag": "3 Sn (1 at 2.84, 1 at 2.90 and 1 at 2.96 Å), 1 Ag at 3.08 Å and 6 Sr at 3.25 to 3.56 Å", "Sn1": "4 Ag (2 at 2.90 and 2 at 2.96 Å) and 8 Sr at 3.52 to 3.86 Å [distorted icosahedron]", "Sn2": "2 Ag at 2.84 Å (116° apart) and 7 Sr at 3.34 to 3.44 Å"}, "lowest_mixture_of_other_formulas": [{"formula": "SrAgSn", "space_group": "Imm2", "share_of_atoms": 0.571, "formation_energy_eV_per_atom": -0.578, "structure_is_by_analogy": true}, {"formula": "Sr2Sn", "space_group": "Pnma", "share_of_atoms": 0.286, "formation_energy_eV_per_atom": -0.753, "structure_is_from": "the Materials Project"}, {"formula": "SrAg2", "space_group": "Imma", "share_of_atoms": 0.143, "formation_energy_eV_per_atom": -0.287, "structure_is_from": "the Materials Project"}], "energy_above_that_mixture_meV_per_atom": 6}, "notes_on_the_results": {"notes": ["The states at the Fermi level are averaged over about 0.1 eV. Its bands overlap so little that this average may be what gives it most of them, so they and the Sommerfeld coefficient are only rough.", "No moments survive from a start with parallel spins.", "It has no gap, as the valence and conduction bands overlap, by at least 0.06 eV.", "With spin–orbit coupling it has no gap, as the valence and conduction bands overlap by at least 0.04 eV. Without it there is none, as they overlap by at least 0.06 eV. The two overlaps come from different k-points, so a change in them needn't all be the coupling's.", "Its bands, in r²SCAN, touch or overlap only slightly, and that functional can close a real gap."]}, "run_times": {"relaxation_and_ground_state": ["The learned potential PET-MAD, first guess at the structure, which DFT may not use (28 atoms): 16 s on 4 vCPUs (Intel Xeon).", "r²SCAN single point (28 atoms, 12 k-points, spin-polarised): 39 s on 4 vCPUs (Intel Xeon).", "r²SCAN single point, 3 runs (28 atoms): from 16 s (40 k-points, light settings) to 36 s (120 k-points) on 16 vCPUs (Intel Xeon), summing to 81 s.", "r²SCAN relaxation (28 atoms, 48 k-points, 5 steps): 26 s on 16 vCPUs (AMD EPYC).", "r²SCAN single point with band energies, 3 runs (28 atoms, 60 k-points): from 23 s (bands at 11 k-points) to 76 s (bands at 85 k-points) on 16 vCPUs (Intel Xeon), summing to 2.1 min.", "r²SCAN single point with density of states (28 atoms, 30 k-points, 240-point k-mesh for the density of states): 52 s on 16 vCPUs (Intel Xeon).", "r²SCAN+SOC single point with density of states (28 atoms, 30 k-points, 240-point k-mesh for the density of states): 52 min on 16 vCPUs (Intel Xeon).", "r²SCAN+SOC single point with band energies (28 atoms, 30 k-points, bands at 16 k-points): 79 s on 16 vCPUs (Intel Xeon).", "Together these used 16 vCPU-hours."]}}